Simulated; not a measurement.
{"what": "Modifying a surface, as before an etch: O replaced by 2 Cl, on bare bixbyite In₂O₃(111)", "coverage": "6 exchanges in the cell, which is 3.4 per nm², or 6 for each (1×1) cell of the unreconstructed face", "series": "The coverage changes, through 1, 3, 6, 9 and 12 in the cell.", "method": "Plane-wave PAW DFT in our DFT code, with a smooth cutoff centred on 570 eV, a Γ-centred 2×2 mesh, a dipole correction, and Gaussian smearing of 0.02 eV, extrapolated to zero. Slabs and gases were relaxed in r²SCAN+rVV10. RPBE, rev-vdW-DF2 and HSE06 are single points on the r²SCAN+rVV10 structures and lattice, and of those only rev-vdW-DF2 has dispersion. The cell keeps the untreated lattice, so a modified layer can be strained. Energies have no zero-point, thermal or spin–orbit terms, and none is a barrier. Each slab's energy had a search for lower electronic states, spin-polarised ones included (a lighter one in HSE06). Each gas is the lowest of a few shapes, in each functional's own lowest spin, which needn't be the measured ground state.", "starting_surface": "In₄₈O₇₂, over 177.7 Å². The slab was cut from the bulk crystal, with 3 trilayers, of which the lowest is held. Its back is bare and relaxed.", "search": "Basin hopping with short anneals, on the learned potentials PET-MAD-XS and PET-MAD-S (1.6), which have no spin, tried 13,041 structures, with the added atoms on the surface, in its bonds and beneath it. From the lowest, 200 more were tried on another learned potential. The lowest structures with other added elements were also tried here, first on a learned potential. The surface's own atoms could move, but none was added or lost beyond the exchange, which fixes only the net composition. A structure didn't count if a molecule had come off, if two like added atoms had bonded, if one lay among the held atoms, or if it stood over 6 Å above the starting top. DFT calculated 18 of them and relaxed 11, with PET-MAD-S choosing the optimiser's steps. The lowest in this cell needn't be the real surface's form, nor one that it can reach.", "known_errors": "This surface's values haven't been checked against measurements. On elemental metals, r²SCAN+rVV10 overbound 14 measured adatoms by a mean 12% of their bonds (0.41 eV), and RPBE erred by 5%. Against nine measured enthalpies of reactions among main-group gases, the bare electronic energies were off by a mean 2% (0.16 eV) in r²SCAN+rVV10, 8% in RPBE, 5% in rev-vdW-DF2 and 2% in HSE06. Against four of tungsten's fluorides, which also lack spin–orbit coupling, r²SCAN+rVV10 overbound by a mean 7% (0.9 eV). Removal energies haven't been checked against measurements, and aren't etch rates. They can jump by several eV between coverages, with how well the hole heals. Of about 1,600 whose remaining atoms another calculation also reached, a fifth were over 10% lower with the rest in its lowest known form. RPBE's removal energies can be far below the others'. In one test each on Si, TiN and HfO₂, relaxing the slabs in RPBE at its own volume raised them by 1, 5 and 19% (up to 0.65 eV), which closed under a fifth of that difference. A second search, twice as hard and from another seed, ended over 0.05 eV a cell above or below the first in 3 of 78 plain overlayers, and in 33 of 76 rebuilt layers. Those 33 differed by a median 3% of the mean reaction energy (0.04 eV), and four by over 10%. On the same structures and one k-point, VASP differed from our DFT code by a mean 0.7% in both 173 reaction energies (0.01 eV) and 100 removal energies (0.03 eV). Lower structures can still have been missed. A rebuilt layer's shift of levels depends on the structure that its search ended in, which all the methods share. In 76 such layers a second search moved it by a mean 22% (0.24 eV) in r²SCAN+rVV10, and by up to 2 eV, with a change of sign. It moved 78 plain overlayers' shifts by a mean 4%, and seven of those by 0.05 to 0.5 eV.", "lowest_structure_in_r²SCAN+rVV10": "Back bonds broken in the cell, besides those of the atoms that were exchanged: 2. Added atoms that lie beneath a neighbour: 0. New bonds among the surface's own atoms: 2 In–O.", "reaction_energies_eV (negative is downhill)": [{"reaction": "O(surface) + 2 HCl(g) → 2 Cl(surface) + H₂O(g)", "mean_from_the_starting_surface": {"r²SCAN+rVV10": -2.39, "RPBE": -1.36, "rev-vdW-DF2": -2.06, "HSE06": -2.01}, "methods_on_its_sign": "they agree", "mean_from_3_to_6_in_the_cell": {"r²SCAN+rVV10": -1.68, "RPBE": -0.62, "rev-vdW-DF2": -1.4, "HSE06": -1.24}}, {"reaction": "O(surface) + Cl₂(g) → 2 Cl(surface) + 1/2 O₂(g)", "mean_from_the_starting_surface": {"r²SCAN+rVV10": -1.83, "RPBE": -0.81, "rev-vdW-DF2": -1.35, "HSE06": -1.35}, "methods_on_its_sign": "they agree"}], "taking_off_an_atom": {"about": "The energy to take one atom of the surface into the gas, alone or with ligands from within 5 Å. PET-MAD-S ranked up to 12 unlike atoms that have enough within that reach, mostly with only their own and the nearest others, and DFT relaxed what the easiest of those left behind. That had no further search, so each value is an upper bound on its reaction's energy in this cell. A lone atom was taken from a modified site. Bonds and moves are net changes, since a like atom can drop into the hole. Only these products were tried.", "from_this_surface": [{"leaves_as": "InCl₃(g)", "its_unpaired_electrons_in_r²SCAN+rVV10": 0, "energy_eV": {"r²SCAN+rVV10": 4.97, "RPBE": 1.67, "rev-vdW-DF2": 4.03, "HSE06": 3.19}, "methods_on_the_sign": "they agree", "bonds_cut": {"In–O": 3, "In–Cl": 5}, "its_ligands": "It had 3 of its 3 ligands already.", "atoms_tried": 12, "largest_move_of_the_rest_Å": 0.52}]}, "the_modified_layer": {"about": "All in r²SCAN+rVV10, as means over each group. For the surface's own atoms, two numbers are the values before and after the modification. Bonds are judged by distance. A back bond joins two of the starting surface's atoms, other than H and terminal groups, and counts as broken once it's 25% longer or another atom has gone into it. ICOHP (more negative for a stronger covalent bond, and not a bond energy) and the bond order ICOBI come from our DFT code's own, still provisional projection, and compare only between bonds of the same elements. Bader's charges are left out where their basins are in doubt. Löwdin's depend on the projection, and show only trends.", "added_atoms": [{"atoms": "9 Cl, bonded to 3 In", "height_over_those_Å": 1.69, "Bader_charge_e": -0.62, "Löwdin_charge_e": -0.2, "Cl–In": {"length_Å": 2.705, "range_Å": [2.52, 2.96], "ICOHP_eV": -2.56, "ICOBI": 0.35}}, {"atoms": "3 Cl, bonded to 2 In", "height_over_those_Å": 1.72, "Bader_charge_e": -0.63, "Löwdin_charge_e": -0.24, "Cl–In": {"length_Å": 2.627, "range_Å": [2.52, 2.77], "ICOHP_eV": -3.05, "ICOBI": 0.41}}], "lowest_and_highest_added_atom_over_the_starting_top_Å": [0.33, 0.85], "mean_distance_to_the_nearest_like_added_atom_Å": {"Cl": 3.51}, "the_surface's_atoms": [{"atoms": "1 In, bonded to 1 Cl of the added atoms", "rise_Å": -0.11, "Bader_charge_e": [1.94, 1.91], "change_of_Löwdin_charge_e": -0.1, "back_bonds_an_atom": {"before": 6.0, "kept": 5.0, "lost_in_the_exchange": 1.0}, "kept_back_bonds": {"to": "O", "length_Å": [2.232, 2.191], "ICOHP_eV": [-3.14, -3.44], "ICOBI": [0.385, 0.416]}}, {"atoms": "10 In, bonded to 2 Cl of the added atoms", "rise_Å": 0.02, "Bader_charge_e": [1.91, 1.89], "change_of_Löwdin_charge_e": -0.13, "back_bonds_an_atom": {"before": 5.2, "kept": 4.0, "broken": 0.2, "lost_in_the_exchange": 1.0, "new": {"O": 0.1}}, "kept_back_bonds": {"to": "O", "length_Å": [2.179, 2.173], "ICOHP_eV": [-3.55, -3.56], "ICOBI": [0.442, 0.433]}}, {"atoms": "4 In, bonded to 3 Cl of the added atoms", "rise_Å": 0.05, "Bader_charge_e": [1.91, 1.89], "change_of_Löwdin_charge_e": -0.16, "back_bonds_an_atom": {"before": 5.2, "kept": 3.5, "lost_in_the_exchange": 1.8, "new": {"O": 0.2}}, "kept_back_bonds": {"to": "O", "length_Å": [2.191, 2.172], "ICOHP_eV": [-3.4, -3.55], "ICOBI": [0.42, 0.434]}}], "broken_back_bonds_in_the_cell": 2}, "levels_eV": {"about": "The edges are the highest filled and lowest empty levels on the mesh, from the vacuum over the top face. The whole slab's are often states of its untreated back. They are a thin slab's, which may be surface states, and aren't the bulk's ionisation energy or electron affinity.", "edges": {"r²SCAN+rVV10": {"before": {"whole_slab": [-6.5, -5.09]}, "after": {"whole_slab": [-7.23, -5.7]}}, "HSE06": {"before": {"whole_slab": [-7.18, -4.8]}, "after": {"whole_slab": [-7.99, -5.48]}}}, "rise_of_the_vacuum_level_over_the_held_atoms'_potential": {"r²SCAN+rVV10": 0.73, "RPBE": 0.76, "rev-vdW-DF2": 0.65, "HSE06": 0.8}}, "other_structures": {"others_that_r²SCAN+rVV10_relaxed_to_within_0.01_to_0.2_eV_a_cell": 3, "some_with_other_sites_or_bonds (which needn't be the next lowest)": [{"r²SCAN+rVV10_energy_above_this_one_eV_a_cell": 0.32, "added_atoms": "5 Cl bonded to 2 In; 4 Cl bonded to 3 In; 2 Cl bonded to 1 In; 1 Cl bonded to 2 In, with at least one of those over 0.6 Å above it. Broken bonds of the surface's own: 1. New ones: 1."}, {"r²SCAN+rVV10_energy_above_this_one_eV_a_cell": 1.44, "added_atoms": "8 Cl bonded to 3 In; 4 Cl bonded to 2 In. Broken bonds of the surface's own: 0."}]}, "structure": {"about": "Relaxed in r²SCAN+rVV10, in Cartesian Å, and without its 59 deepest atoms.", "cell": [[14.324, 0.0, 0.0], [-7.162, 12.405, 0.0], [0.0, 0.0, 27.0]], "added": ["Cl -3.73 8.20 10.79", "Cl 3.47 2.06 10.78", "Cl 7.20 8.45 10.77", "Cl 1.84 11.79 10.75", "Cl 1.81 5.22 10.69", "Cl -0.06 2.03 10.63", "Cl -1.90 11.21 10.58", "Cl 5.46 11.45 10.58", "Cl 3.46 8.51 10.54", "Cl -0.02 8.23 10.52", "Cl 5.67 4.97 10.50", "Cl -1.97 5.03 10.27"], "others": ["O -5.37 11.53 9.84", "O 7.22 2.23 9.57", "O 10.90 2.30 9.52", "O 8.97 5.13 9.40", "In -5.40 9.53 9.24", "In 1.83 3.11 9.17", "In 10.82 0.18 9.11", "In 5.31 2.92 9.03", "In 7.31 6.40 9.02", "In 9.02 3.03 9.00", "In 10.57 6.43 8.93", "In -7.02 12.37 8.91", "In 3.64 6.23 8.85", "In 7.15 0.20 8.85", "In -0.11 6.22 8.79", "In -1.70 9.46 8.77", "In 1.86 9.31 8.77", "In -3.73 12.29 8.75", "In -1.63 2.95 8.71", "In 5.32 9.38 8.69", "O 5.43 7.31 8.64", "O 5.14 0.93 8.47", "O 0.18 10.48 8.37", "O -1.93 7.40 8.36", "O 1.76 7.12 8.33", "O 3.48 4.12 8.32", "O 0.19 4.06 8.22", "O 8.92 7.69 8.21", "O 3.60 10.60 8.20", "O -3.66 10.16 8.15", "O 9.11 0.77 8.07", "O 7.12 10.35 8.04", "O 1.74 1.24 8.01", "O 12.78 0.88 7.99", "O 5.60 3.21 6.95", "O 7.14 5.99 6.95", "O 8.90 3.28 6.92", "O 10.78 5.88 6.81", "O 3.78 6.41 6.64", "O -1.93 3.39 6.61", "O 6.88 0.09 6.59", "O -0.24 6.25 6.57", "O 1.85 9.11 6.56", "O -1.58 9.46 6.52", "O 5.14 9.08 6.48", "O -3.38 12.32 6.45", "In 8.95 6.98 6.14", "In 3.84 4.29 6.13", "In -2.03 7.38 6.13", "In 1.77 6.99 6.11", "In 0.24 10.50 6.10", "In 8.71 1.17 6.06", "In 0.01 4.18 5.99", "In -3.55 10.28 5.97", "In 3.53 10.37 5.97"]}, "beyond_DFT": {"method": "The RPA is exact exchange and the random-phase approximation's correlation on PBEsol's orbitals, in our DFT code, as single points without spin on the r²SCAN+rVV10 structures, and rSE adds renormalised single excitations. The slabs have one shifted k-point, or 2×2 where that needed a large correction, and 10 Å or more of vacuum, and the response a cutoff of 200 eV, with our DFT code's own corrections for the mesh and that cutoff. A 2×2 mesh moved three such energies by at most 2%, and six with large corrections by 1 to 22% (about 0.02 eV at most). 400 eV moved three on Si(100) by about 1%. These values haven't been checked against measurements.", "k_mesh": "1×1", "reaction": "O(surface) + 2 HCl(g) → 2 Cl(surface) + H₂O(g)", "mean_from_the_starting_surface_eV": {"RPA": -2.05, "RPA+rSE": -2.06}}, "run_times": ["r²SCAN+rVV10 relaxation of the starting surface in our DFT code, with other functionals' single points (120 atoms): 1,735 s on 16 vCPUs (Intel Xeon).", "r²SCAN+rVV10 relaxations of a gas in our DFT code, with other functionals' single points, 5 runs (2 to 4 atoms): 93 to 800 s each on 8 vCPUs (AMD EPYC, Intel Xeon).", "relaxations with the treatment undone, on the learned potential PET-MAD-S (1.6): 146 s on 16 vCPUs (AMD EPYC 9755).", "HSE06 single points in our DFT code, from r²SCAN+rVV10's states, 2 runs (120 to 126 atoms): 53 to 73 s each on one H200.", "basin hopping on the learned potentials PET-MAD-XS and PET-MAD-S (1.6), 2 runs (126 atoms): 3,673 to 6,693 s each on 16 vCPUs (AMD EPYC).", "random changes to structures, with no calculation: 7 s on 4 vCPUs (AMD EPYC).", "relaxations with a learned potential, and not DFT, 3 runs (126 atoms): 1 to 23 s each on one shared H100.", "r²SCAN+rVV10 relaxations of a coverage's candidates in our DFT code, with other functionals' single points, 2 runs (126 atoms): 651 to 2,760 s each on 16 vCPUs (AMD EPYC).", "r²SCAN+rVV10 relaxations of the surfaces that products leave behind, in our DFT code, with other functionals' single points (122 atoms): 2,214 s on 16 vCPUs (Intel Xeon).", "the RPA on PBEsol's orbitals, in our DFT code, 2 runs (120 to 126 atoms): 84 to 87 s each on one H200.", "the RPA on PBEsol's orbitals, in our DFT code, 2 runs (2 to 3 atoms): 12 to 14 s each on one H100."]}